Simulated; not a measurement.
{"formula": "K2VBr2F4", "space_group": "Fmmm", "property": "magnetic ordering temperature, exchange couplings and magnons", "method": {"name": "r²SCAN+U (U = 1 eV on V) fit to collinear orders' energies, with a classical Monte Carlo", "program": "The DFT code and UppASD 6.0.2", "known_error": "On oxides and fluorides with a U it was mostly too low, and came within a quarter of the measured ordering temperature for 7 of 9 in our first test but only 1 of 11 in a second, where it gave 0.1 to 2 times the measured one, and it was far too high for a ferromagnetic iodide."}, "notes": ["These values belong to the calculated collinear order, which may well not be the real one, and another order would have others.", "The couplings are from the energies of collinear orders, with the relaxed crystal held. 14 runs were made, in cells of up to 36 atoms. The k-meshes have 16 to 32 points.", "The model leaves out anisotropy, which can hold a collinear order against a small gain.", "The Curie–Weiss temperature is much rougher than an ordering temperature, and can have the wrong sign where couplings compete.", "A coupling's neighbours are the number of such pairs that an atom of its first site has, on average.", "With the same couplings, quantum spins S would have mean-field and Curie–Weiss temperatures (S + 1)/S times as large as these classical ones.", "With a U the couplings and magnons may still be too strong. Classical spins order too low, which can hide that in the temperature.", "The remaining notes are on the crystal's structure and ground state.", "In our tests on five chlorides and bromides, the gap in r²SCAN with a U was up to 1.5 eV too narrow. We have tested no fluoride, whose gap may be several eV too narrow.", "r²SCAN+U can choose the wrong magnetic order, or give one to a crystal that really has none.", "A U can give moments to a compound with one d electron that really has none, as it does the metal SrVO₃, and VO₂, whose ions really pair."], "caution": "Some of these results are doubtful; see the notes after them.", "values": {"curie_temperature_K": null, "mean_field_temperature_K": null, "curie_weiss_temperature_K": -0.28, "model_keeps_the_order": false, "magnon_bandwidth_meV": null, "mean_spins_with_what_they_induce_μB": {"V": 1.0}, "chief_couplings": [{"pair": "V–V", "distance_Å": 6.5, "neighbours": 4, "J_meV": 0.01}, {"pair": "V–V", "distance_Å": 6.5, "neighbours": 4, "J_meV": 0.0}, {"pair": "V–V", "distance_Å": 6.77, "neighbours": 4, "J_meV": 0.0}, {"pair": "V–V", "distance_Å": 8.78, "neighbours": 2, "J_meV": -0.05}]}, "structure": {"cell": {"a": 8.78, "b": 9.564, "c": 9.583}, "sites": [["K", "8f", 0.25, 0.25, 0.25], ["V", "4a", 0, 0, 0], ["Br", "8g", 0.2887, 0, 0], ["F", "16m", 0, 0.1328, 0.1372]], "relaxed_in": "r²SCAN+U (U = 1 eV on V)", "starting_structure": "a calculated one, made by putting other elements into a structure from the Materials Project or the Crystallography Open Database and relaxing it with the learned potential PET-OMat"}, "ground_state": {"method": "r²SCAN+U", "program": "dft", "energy_above_hull_meV_per_atom": 8, "magnetic_order": "ferromagnetic", "kind_of_order_is_decided_in_this_method": false}, "notes_on_the_results": {"notes": ["They are fitted to E = −Σ J e·e over pairs of unit vectors, so a positive J favours parallel spins. There are 4 couplings, out to 8.8 Å, which take in those of longer bonds. The fit misses the energies by 0.00 meV per spin, where those energies span 0.13 meV per spin. One of the orders lies 0.09 meV per spin below the calculated order.", "All of one atom's couplings add up to: V −0.07 meV.", "Cooled in UppASD, the model ends in a spiral or canted state, 0.09 meV per spin below this order. In that state the V–V pairs at 6.50 Å that are parallel in this order have a mean cosine of 0.00, and the V–V pairs at 8.78 Å that are parallel in this order have a mean cosine of −1.00.", "In a classical Monte Carlo (UppASD) the cooled state orders at 0.16 K, against 0.43 K in mean field. Since that state isn't the collinear order that was calculated, neither of its temperatures is given as a value. The order's stiffness depends on distant couplings, which stand in for all longer ones, so the Monte Carlo's figure is rough.", "The remaining notes are on the crystal's structure and ground state.", "The crystal's structure is within 0.1 Å of space group I4/mmm.", "The magnetic order is undecided, since the lowest states are too close to rank with confidence.", "The gap depends on the order: in r²SCAN+U and on the same k-points, another state, with opposed spins and no net moment, has a gap that is 0.08 eV wider."]}, "run_times": {"this_property": ["r²SCAN+U single point, 6 runs (18 atoms, 32 k-points, spin-polarised): 20 to 24 s each on 4 vCPUs (Intel Xeon), summing to 2.2 min.", "r²SCAN+U single point, 8 runs (spin-polarised): from 7 s (18 atoms, 24 k-points) to 18 s (36 atoms, 16 k-points) on 16 vCPUs, summing to 96 s.", "UppASD, classical Heisenberg Monte Carlo temperature scan with the model's ground state (1 spin and 7 couplings per cell, supercells of some thousands of spins): 23 s on 16 vCPUs (AMD EPYC).", "Together these used 40 vCPU-minutes."]}}